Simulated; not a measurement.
{"formula": "BiSeBr", "space_group": "Pnma", "property": "infrared spectrum", "method": {"name": "r²SCAN+rVV10, from the harmonic vibrations at Γ and the Born charges, with the response to a field in r²SCAN", "program": "dft", "known_error": "In our tests of r²SCAN on 200 measured infrared and Raman lines of 41 crystals, half of the frequencies were within 1.6% and nine in ten within 7%, soft ones worst, but no intensity was compared with a measurement."}, "notes": ["By symmetry, the optical modes are 6Ag + 3B1g + 6B2g + 3B3g, seen in Raman spectra alone; 5B1u + 2B2u + 5B3u, seen in infrared spectra alone; and 3Au, seen in neither.", "Only a few kinds of bond are examined in naming a mode's motion, so it may also stretch others.", "The lines are at their harmonic, transverse frequencies. Stability away from Γ wasn't calculated. Intensities are areas, averaged over directions and for a mole of the formula as it's written. A relative one has the largest as 100, and is null where symmetry forbids the line. Brackets give the direction of the field that is absorbed. Only the main shares of the kinetic energy are given.", "The values leave out spin–orbit coupling.", "The remaining notes are on the crystal's structure and ground state.", "Without spin–orbit coupling, the gap in r²SCAN+rVV10 of a compound of Pb, Bi or Po can be far wider than the real one, as it is in PbTe and Bi₂Te₃.", "With spin–orbit coupling a gap in r²SCAN+rVV10 is usually too narrow, so it needn't be nearer the real one than the gap without."], "values": {"infrared_active_lines": 12, "strongest_line_cm-1": 54, "its_intensity_km_per_mol": 286, "total_intensity_km_per_mol": 613, "highest_polar_longitudinal_frequency_cm-1": 196, "lines": [{"frequency_cm-1": 23, "symmetry": "Au", "relative_intensity": null, "raman_active": false, "kinetic_energy": "Bi 77%, Se 17%"}, {"frequency_cm-1": 42, "symmetry": "B3u (∥ a)", "relative_intensity": 1, "raman_active": false, "kinetic_energy": "Bi 59%, Br 21%, Se 19%"}, {"frequency_cm-1": 43, "symmetry": "Ag", "relative_intensity": null, "raman_active": true, "kinetic_energy": "Bi 73%"}, {"frequency_cm-1": 43, "symmetry": "B1g", "relative_intensity": null, "raman_active": true, "kinetic_energy": "Bi 95%"}, {"frequency_cm-1": 45, "symmetry": "B1u (∥ c)", "relative_intensity": 8, "raman_active": false, "kinetic_energy": "Bi 71%, Se 20%"}, {"frequency_cm-1": 46, "symmetry": "B2g", "relative_intensity": null, "raman_active": true, "kinetic_energy": "Bi 60%, Br 22%, Se 18%"}, {"frequency_cm-1": 47, "symmetry": "B3g", "relative_intensity": null, "raman_active": true, "kinetic_energy": "Bi 92%"}, {"frequency_cm-1": 54, "symmetry": "B2u (∥ b)", "relative_intensity": 100, "raman_active": false, "kinetic_energy": "Br 64%, Bi 34%"}, {"frequency_cm-1": 68, "symmetry": "B2g", "relative_intensity": null, "raman_active": true, "kinetic_energy": "Br 92%"}, {"frequency_cm-1": 69, "symmetry": "Ag", "relative_intensity": null, "raman_active": true, "kinetic_energy": "Br 88%"}, {"frequency_cm-1": 69, "symmetry": "Au", "relative_intensity": null, "raman_active": false, "kinetic_energy": "Br 85%"}, {"frequency_cm-1": 76, "symmetry": "B1u (∥ c)", "relative_intensity": 0, "raman_active": false, "kinetic_energy": "Br 94%"}, {"frequency_cm-1": 77, "symmetry": "B3u (∥ a)", "relative_intensity": 9, "raman_active": false, "kinetic_energy": "Br 77%, Bi 19%"}, {"frequency_cm-1": 81, "symmetry": "Ag", "relative_intensity": null, "raman_active": true, "kinetic_energy": "Bi 70%, Se 17%"}, {"frequency_cm-1": 81, "symmetry": "B1g", "relative_intensity": null, "raman_active": true, "kinetic_energy": "Br 98%"}, {"frequency_cm-1": 85, "symmetry": "B3g", "relative_intensity": null, "raman_active": true, "kinetic_energy": "Br 98%"}, {"frequency_cm-1": 91, "symmetry": "B2g", "relative_intensity": null, "raman_active": true, "kinetic_energy": "Bi 76%, Se 16%"}, {"frequency_cm-1": 99, "symmetry": "B1u (∥ c)", "relative_intensity": 39, "raman_active": false, "kinetic_energy": "Br 63%, Bi 23%"}, {"frequency_cm-1": 112, "symmetry": "B3u (∥ a)", "relative_intensity": 10, "raman_active": false, "kinetic_energy": "Br 79%, Bi 17%"}, {"frequency_cm-1": 114, "symmetry": "Ag", "relative_intensity": null, "raman_active": true, "kinetic_energy": "Br 83%"}, {"frequency_cm-1": 136, "symmetry": "B2g", "relative_intensity": null, "raman_active": true, "kinetic_energy": "Br 74%, Bi 18%"}, {"frequency_cm-1": 140, "symmetry": "Au", "relative_intensity": null, "raman_active": false, "kinetic_energy": "Se 80%", "motion": "stretches Bi–Se"}, {"frequency_cm-1": 143, "symmetry": "B2u (∥ b)", "relative_intensity": 21, "raman_active": false, "kinetic_energy": "Se 76%", "motion": "stretches Bi–Se"}, {"frequency_cm-1": 148, "symmetry": "B1g", "relative_intensity": null, "raman_active": true, "kinetic_energy": "Se 93%", "motion": "stretches Bi–Se"}, {"frequency_cm-1": 149, "symmetry": "B3g", "relative_intensity": null, "raman_active": true, "kinetic_energy": "Se 92%", "motion": "stretches Bi–Se"}, {"frequency_cm-1": 167, "symmetry": "Ag", "relative_intensity": null, "raman_active": true, "kinetic_energy": "Se 82%, Bi 16%", "motion": "stretches Bi–Se"}, {"frequency_cm-1": 174, "symmetry": "B1u (∥ c)", "relative_intensity": 14, "raman_active": false, "kinetic_energy": "Se 77%, Bi 21%", "motion": "stretches Bi–Se"}, {"frequency_cm-1": 175, "symmetry": "B2g", "relative_intensity": null, "raman_active": true, "kinetic_energy": "Se 74%, Bi 24%", "motion": "stretches Bi–Se"}, {"frequency_cm-1": 175, "symmetry": "B3u (∥ a)", "relative_intensity": 5, "raman_active": false, "kinetic_energy": "Se 74%, Bi 26%", "motion": "stretches Bi–Se"}, {"frequency_cm-1": 188, "symmetry": "Ag", "relative_intensity": null, "raman_active": true, "kinetic_energy": "Se 84%, Bi 15%", "motion": "stretches Bi–Se"}, {"frequency_cm-1": 191, "symmetry": "B2g", "relative_intensity": null, "raman_active": true, "kinetic_energy": "Se 82%, Bi 17%", "motion": "stretches Bi–Se"}, {"frequency_cm-1": 191, "symmetry": "B3u (∥ a)", "relative_intensity": 5, "raman_active": false, "kinetic_energy": "Se 78%, Bi 22%", "motion": "stretches Bi–Se"}, {"frequency_cm-1": 191, "symmetry": "B1u (∥ c)", "relative_intensity": 2, "raman_active": false, "kinetic_energy": "Se 67%, Bi 24%", "motion": "stretches Bi–Se"}]}, "structure": {"cell": {"a": 8.295, "b": 4.114, "c": 10.473}, "sites": [["Bi", "4c", 0.1305, 0.25, 0.1336], ["Se", "4c", 0.3191, 0.25, 0.4513], ["Br", "4c", 0.0204, 0.25, 0.6863]], "relaxed_in": "r²SCAN+rVV10", "starting_structure": "a calculated one from the Materials Project"}, "ground_state": {"method": "r²SCAN+rVV10", "program": "dft", "energy_above_hull_meV_per_atom": 0, "magnetic_order": "none"}, "notes_on_the_results": {"notes": ["The Born charges, as means over directions and each element's atoms, are 4.03 for Bi, −1.75 for Se and −2.28 for Br. A line's dipole needn't follow from the mean Born charges, since their principal values run from 2.34 to 5.65 for Bi, from −2.62 to −0.84 for Se and from −3.03 to −0.99 for Br."]}, "run_times": {"this_property": ["r²SCAN+rVV10 finite-difference Γ-point phonons with their ground state (12 atoms, 40 k-points): 45 s on 16 vCPUs (AMD EPYC).", "r²SCAN DFPT permittivity and Born charges with their ground state (12 atoms, 40 k-points, further k-points of its own for the field's response): 27 s on 16 vCPUs (AMD EPYC).", "Together these used 19 vCPU-minutes."]}}